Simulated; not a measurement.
{"formula": "C15H14CuIN6O2", "space_group": "P-1", "property": "refractive index and optical absorption", "method": {"name": "r²SCAN+rVV10 by independent particles, moved to HSE06's gap, without excitons, local fields, phonons or spin–orbit coupling", "program": "dft", "known_error": "In our tests on 54 crystals with direct gaps over 1.2 eV, it missed the refractive index measured below the gap by 3% on average, while Abbe numbers were about a quarter too high, and absorption near the edge was often only half the measured."}, "notes": ["Local fields would lower the index and the absorption most for light polarised perpendicular to its chains. If p, d or f levels of I form a band edge, spin–orbit coupling mixes them, which can brighten a weak or forbidden transition, though not one that parity forbids, and can shrink the spread between polarisations.", "The onsets share the error of HSE06's gap. In our tests on 80 compounds of Cu or Ag, HSE06 missed the measured gap by 0.35 eV on average, and was usually too narrow.", "Coordinates of k are in the reciprocal axes of the conventional cell.", "The remaining notes are on the crystal's structure and ground state.", "r²SCAN+rVV10 puts Cu's and Ag's filled d levels too high, so such a compound's gap is typically 0.6 to 1.1 eV too narrow, and can close."], "caution": "Some of these results are doubtful; see the notes after them.", "values": {"refractive_index_at_long_wavelengths": 1.84, "electronic_permittivity": 3.41, "refractive_index_at_589_nm": 1.92, "refractive_index_at_589_nm_by_polarisation": {"at 28° from c": 1.71, "at 17° from b": 2.0, "at 58° from a": 2.05}, "birefringence_at_long_wavelengths": 0.297, "birefringence_at_589_nm": 0.337, "abbe_number": null, "onset_of_direct_absorption_at_1_per_μm_eV": 2.65, "onset_above_band_gap_eV": 0.05, "onset_of_direct_absorption_at_10_per_μm_eV": 4.7, "direct_absorption_at_589_nm_per_μm": 0, "efficiency_of_an_ideal_solar_cell_0.5_μm_thick_by_direct_absorption_percent": 8.8}, "structure": {"cell": {"a": 9.553, "b": 9.859, "c": 10.124, "alpha": 101.79, "beta": 96.07, "gamma": 116}, "sites": [["Cu", "2i", 0.0997, 0.1463, 0.103], ["C", "2i", 0.13, 0.7169, 0.9163], ["C", "2i", 0.1443, 0.5849, 0.8512], ["C", "2i", 0.1623, 0.7676, 0.3492], ["C", "2i", 0.22, 0.8783, 0.4933], ["C", "2i", 0.2526, 0.8388, 0.0226], ["C", "2i", 0.2774, 0.5654, 0.8891], ["C", "2i", 0.2864, 0.8202, 0.5981], ["C", "2i", 0.3104, 0.3285, 0.5847], ["C", "2i", 0.3128, 0.4606, 0.5563], ["C", "2i", 0.387, 0.8228, 0.0577], ["C", "2i", 0.3993, 0.6888, 0.9923], ["C", "2i", 0.4337, 0.338, 0.6825], ["C", "2i", 0.4298, 0.3857, 0.2742], ["C", "2i", 0.4355, 0.5204, 0.2455], ["C", "2i", 0.4452, 0.6029, 0.6303], ["O", "2i", 0.0267, 0.6241, 0.357], ["O", "2i", 0.4234, 0.8124, 0.5523], ["N", "2i", 0.0079, 0.501, 0.7506], ["N", "2i", 0.0121, 0.2979, 0.1487], ["N", "2i", 0.0823, 0.427, 0.251], ["N", "2i", 0.316, 0.2301, 0.2247], ["N", "2i", 0.365, 0.1459, 0.2816], ["N", "2i", 0.4924, 0.7556, 0.6344], ["H", "2i", 0.1209, 0.8141, 0.2737], ["H", "2i", 0.1224, 0.8955, 0.5273], ["H", "2i", 0.2107, 0.214, 0.5305], ["H", "2i", 0.2002, 0.7025, 0.5993], ["H", "2i", 0.22, 0.4539, 0.4799], ["H", "2i", 0.2532, 0.7373, 0.3176], ["H", "2i", 0.2422, 0.941, 0.0723], ["H", "2i", 0.2845, 0.4612, 0.8395], ["H", "2i", 0.3118, 0.9924, 0.4898], ["H", "2i", 0.3262, 0.9006, 0.7022], ["H", "2i", 0.3411, 0.5126, 0.1703], ["H", "2i", 0.4238, 0.2305, 0.7021], ["H", "2i", 0.4876, 0.9165, 0.1367], ["H", "2i", 0.5089, 0.6841, 0.0237], ["I", "2i", 0.1161, 0.1013, 0.8408]], "relaxed_in": "r²SCAN+rVV10", "starting_structure": "a measured one from the Crystallography Open Database"}, "ground_state": {"method": "r²SCAN+rVV10", "program": "dft", "energy_above_hull_meV_per_atom": 370, "magnetic_order": "none"}, "notes_on_the_results": {"notes": ["Every transition is moved up by 1.12 eV, which makes the least direct gap 2.61 eV, as in HSE06. That is also its band gap, to within 0.02 eV.", "The transition across r²SCAN+rVV10's least direct gap, at the zone-boundary point k = (0, 0, 0.5), is forbidden or nearly so: its Kane energy 2|p|²/m is under 0.01 eV. The first transition at that point whose mean Kane energy is 1 eV or more lies 2.59 eV higher.", "Some polarisation reaches 1 per μm at 2.61 eV, and at 2.87 eV all of them do, a spread of 0.26 eV. The first polarisation lies at 39° from b and the last at 51° from c, 71° apart.", "Up to 10 eV, the mean ε₂, smoothed by 0.1 eV, has 6 peaks, of which the lowest in energy and the most prominent are 0.97 at 3.0 eV, 5.0 at 5.5 eV, 3.4 at 6.7 eV and 2.2 at 8.8 eV.", "The mean index rises by 0.1001 from 656 to 486 nm, for an Abbe number of 9.2, which doesn't count, since the crystal absorbs at or near those wavelengths.", "The mean indices, the absorption, its onsets and the efficiency are from n and k averaged over the three principal polarisations, whose permittivities are the eigenvalues of the complex tensor. The electronic permittivity is the mean of those eigenvalues in the static limit, and so needn't be the mean index squared.", "Sunlight (AM1.5G) offers 5.0 mA/cm² above the band gap of 2.60 eV, of which a film 500 nm thick on a mirror, with no reflection at its front, absorbs 4.2. With only the radiative loss of a perfect absorber with that gap, a film's efficiency would be 8.8%.", "Spin–orbit coupling, which is left out, narrows the least direct gap by 0.07 eV, and may move the onsets by as much.", "The remaining notes are on the crystal's structure and ground state.", "Its volume ends 7% smaller than in the measured structure from which it began. The calculation leaves out thermal and zero-point expansion."]}, "run_times": {"this_property": ["HSE06 single point with band energies (78 atoms, 8 k-points, bands at 5 k-points): 41 s on 32 vCPUs (AMD EPYC).", "r²SCAN+rVV10 single point with independent-particle optics (78 atoms, 3×3×3 k-mesh, 346 bands, k·p interpolation between the k-points): 90 s on 16 vCPUs (AMD EPYC).", "r²SCAN+rVV10 single point with independent-particle optics (78 atoms, 3×3×3 k-mesh, 1 k-point for the optics, 94 empty bands): 55 s on 16 vCPUs (AMD EPYC).", "Together these used 61 vCPU-minutes."]}}